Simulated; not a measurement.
{"material": "amorphous Ti₂₉Te₇₁ oxide", "nominal_atomic_percent": {"O": 66.67, "Te": 23.67, "Ti": 9.67}, "how_its_cells_were_made": "The learned potential PET-MAD-S 1.6 cooled 6 melts of about 102 atoms (starting temperature 3000 to 3500 K) at 67 to 78 K/ps, with its pressure corrected to DFT's, to 45% of their starting temperature, and then to 300 K in a few ps. VASP, in r²SCAN+rVV10 without spin, then relaxed each glass's atoms and volume at 0 K. Springs kept the hot anions from pairing. So fast a quench leaves more disorder than a real glass has, and the composition may really crystallise or unmix.", "cell": "Number 2 of 6. One cell's values scatter about the glass's.", "atoms_in_the_cell": {"O": 68, "Te": 24, "Ti": 10}, "structure": {"method": "A learned potential's quench, last relaxed in r²SCAN+rVV10 by our DFT code.", "cubic_cell_side_angstrom": 11.424, "positions_angstrom": {"O": [[5.26, 0.5, 3.71], [0.89, 2.14, 1.23], [5.28, 5.77, 8.71], [7.03, 4.43, 6.87], [11.25, 1.84, 6.4], [7.05, 9.97, 1.33], [1.12, 8.25, 11.32], [8.69, 11.03, 10.88], [7.25, 2.17, 2.95], [7.91, 4.53, 4.56], [1.96, 8.42, 7.53], [6.68, 8.1, 8.9], [2.73, 5.76, 7.99], [5.32, 2.56, 0.44], [6.19, 0.46, 10.04], [6.39, 10.52, 7.74], [8.94, 8.95, 7.63], [5.3, 5.61, 4.71], [11.21, 10.32, 3.55], [3.43, 2.27, 4.12], [9.54, 6.68, 4.85], [6.8, 9.35, 5.42], [9.6, 0.14, 5.58], [9.98, 4.33, 6.21], [2.31, 10.28, 9.42], [3.86, 8.08, 9.54], [11.04, 7.62, 2.92], [0.97, 1.17, 3.77], [9.74, 9.55, 1.53], [9.02, 5.05, 10.96], [4.28, 7.88, 6.86], [0.46, 6.72, 6.55], [2.91, 1.06, 10.79], [1.54, 3.94, 3.11], [7.66, 2.75, 10.57], [11.29, 6.14, 9.59], [7.17, 7.35, 3.44], [9.67, 2.47, 4.14], [2.65, 3.21, 8.92], [4.32, 3.85, 6.57], [10.16, 4.92, 2.74], [9.74, 3.7, 8.87], [3.29, 9.4, 0.58], [9.61, 6.34, 7.62], [4.08, 0.83, 8.18], [2.32, 1.42, 6.16], [3.02, 3.61, 0.63], [11.25, 4.17, 0.04], [5.04, 0.1, 0.85], [8.22, 7.26, 1.13], [6.23, 5.72, 10.96], [10.49, 1.66, 10.3], [11.24, 10.44, 10.52], [11.01, 10.97, 8.0], [7.48, 4.69, 1.98], [2.48, 7.64, 2.48], [5.36, 3.36, 9.23], [7.22, 1.25, 5.55], [10.82, 9.09, 5.9], [2.24, 8.36, 4.87], [3.38, 10.63, 5.11], [1.31, 11.02, 1.35], [9.32, 2.73, 1.27], [8.55, 0.7, 8.41], [5.62, 8.2, 0.15], [7.16, 7.07, 6.24], [4.63, 9.22, 2.92], [1.32, 5.87, 0.95]], "Te": [[1.64, 2.72, 4.73], [4.1, 0.9, 5.44], [9.39, 2.13, 5.99], [3.65, 1.77, 0.97], [9.86, 9.06, 3.42], [2.62, 7.33, 0.63], [0.01, 0.71, 2.11], [11.37, 11.13, 6.16], [10.63, 6.0, 11.36], [8.36, 9.25, 0.21], [6.78, 1.3, 0.22], [6.68, 0.88, 8.22], [6.69, 6.36, 1.71], [11.05, 5.99, 3.98], [5.92, 7.71, 4.83], [5.91, 3.98, 5.36], [2.46, 1.32, 8.88], [3.54, 9.33, 8.14], [7.12, 0.5, 3.85], [2.73, 9.43, 3.46], [10.92, 4.82, 7.98], [10.78, 8.08, 7.54], [2.58, 6.9, 6.39], [6.75, 4.59, 9.44]], "Ti": [[1.46, 10.07, 11.07], [3.92, 4.38, 8.24], [10.0, 0.12, 9.6], [8.67, 3.51, 2.81], [9.56, 3.2, 10.9], [7.25, 8.89, 7.26], [1.38, 3.95, 1.3], [5.5, 7.31, 9.92], [5.05, 9.68, 1.16], [8.45, 5.54, 5.96]]}}, "density": {"method": "The volume that VASP's r²SCAN+rVV10 gave after the learned potential's quench.", "known_error": "It was 4% from the measured density (root mean square) in 45 oxide glasses and dense films.", "g_per_cm3": 5.16}, "thermal_conductivity": {"method": "Calculated by the harmonic theory of Allen and Feldman, in r²SCAN+rVV10 without spin, by our plane-wave PAW DFT code. That relaxed the cell's atoms again at its volume, to 0.003 eV/Å, and found its force constants by perturbation theory, at 500 eV and Γ. They were interpolated to 4×4×4 wavevectors, with the long-ranged forces of the Born charges. A mode's diffusivity sums its couplings to the others by the heat flux, and we gave that sum's delta function a Gaussian's standard deviation of 0.99 meV, which is four spacings of the lower half of the modes. The modes have Bose–Einstein statistics, and the structure is frozen at every temperature. Anharmonicity, the long free paths of sound waves, any electrons' heat and a film's interfaces are left out.", "known_error": "It usually reads low, and it failed its check on films. For about 55 bulk oxide glasses at room temperature, it gave a median 0.8 of the measured value, and 0.65 to 1.1 for eight in ten. About a quarter of those were measured as diffusivities, which we multiplied by our own heat capacities. For 19 oxide and nitride films the median was 0.8 too, but that range was 0.5 to 1.6, and it predicted the changes between one laboratory's films no better than assuming none. In–Zn and In–Ga–Zn oxides read 0.45 to 0.75, and no oxide of Hf or Zr could be checked. Other temperatures are nearly unchecked, and the cold values can be much lower still, as Si₃N₄'s was at 100 K.", "at_300_k_w_per_m_k": 0.594, "along_x_y_and_z_at_300_k_w_per_m_k": [0.534, 0.663, 0.584], "by_temperature_w_per_m_k": {"100 K": 0.306, "150 K": 0.415, "200 K": 0.494, "250 K": 0.552, "300 K": 0.594, "400 K": 0.647, "500 K": 0.677, "600 K": 0.695}}, "dielectric_response": {"method": "Perturbation theory in r²SCAN+rVV10 by our DFT code, on a shifted 2×2×2 mesh, with the ions' part from the harmonic modes at Γ. One soft mode can dominate that part in a cell.", "known_error": "These weren't themselves checked against measurements. In 356 oxide cells both constants were a median 2% above those of a method in VASP, whose static constant erred by about 25% against measured oxides. That one was 1.6 to 1.8 times too high for five of nine films with much La or Zr, and only 0.4 to 0.6 of the four highest measured constants, those of Nb₂O₅, SrTa₂O₆, LaLuO₃ and a bismuth borate.", "electronic_dielectric_constant": 4.84, "static_dielectric_constant": 25.5, "mean_born_charges_e": {"O": -2.36, "Te": 4.47, "Ti": 5.33}}, "run_times": ["r²SCAN+rVV10 relaxation, perturbation theory with a field and Allen–Feldman sums in our DFT code (102 atoms): 765 s on 16 vCPUs (AMD EPYC)."]}